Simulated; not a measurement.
{"formula": "C6H12N2S2", "space_group": "P2_1/c", "property": "lattice thermal conductivity", "of": {"temperature_K": 300}, "method": {"name": "the phonons' Boltzmann equation with three-phonon, four-phonon and isotope scattering, and wave-like tunnelling between branches, on forces from r²SCAN+rVV10", "program": "The DFT code, phono3py 4.13 and FourPhonon 1.3, with our own scripts for the force constants", "known_error": "In our tests near 300 K, some in PBEsol, crystals that were too anharmonic for this method or had imaginary modes came out at 0.3 to 4 times the measured value."}, "notes": ["An element's sites are numbered in the order in which the structure lists them.", "Wavevectors q are in the reciprocal axes of the conventional cell.", "The remaining notes are on the crystal's structure and ground state.", "In a crystal of molecules, the gap in r²SCAN+rVV10 was typically 35 to 45% narrower than by G₀W₀ in our tests."], "caution": "Some of these results are doubtful; see the notes after them.", "structure": {"cell": {"a": 9.479, "b": 4.847, "c": 10.156, "beta": 123.11}, "sites": [["C", "4e", 0.0391, 0.1056, 0.0662], ["C", "4e", 0.2405, 0.6196, 0.8036], ["C", "4e", 0.3609, 0.09, 0.3035], ["H", "4e", 0.0422, 0.7128, 0.9695], ["H", "4e", 0.0599, 0.1571, 0.2724], ["H", "4e", 0.2433, 0.6889, 0.248], ["H", "4e", 0.2728, 0.6673, 0.9221], ["H", "4e", 0.3859, 0.2617, 0.3834], ["H", "4e", 0.48, -0.0019, 0.3333], ["N", "4e", 0.071, 0.5016, 0.712], ["S", "4e", 0.2488, 0.2096, 0.1013]], "relaxed_in": "r²SCAN+rVV10", "starting_structure": "a measured one from the Crystallography Open Database"}, "values": {"conductivity_W_per_m_K": null}, "ground_state": {"method": "r²SCAN+rVV10", "program": "dft", "energy_above_hull_meV_per_atom": 147, "magnetic_order": "none"}, "notes_on_the_results": {"notes": ["The conductivity isn't settled, since the calculation gives its phonons a mean width of 8.9% of their frequencies, which is too wide for the method, whose limit is 8%. That width may be the method's error, since the crystal has stiff bonds, with phonons up to 3345 cm⁻¹, and where such bonds swing, as in a molecular ion, this method can overstate four-phonon scattering. Without four-phonon scattering, whose calculated rates are unsure once they are so high, the mean width would be 2.4%. The fitted force constants give no imaginary phonon.", "Much of the heat would pass by tunnelling between modes, which this method overestimates in a crystal of weakly bound layers, chains or molecules. The solution itself came to 1.36 W/(m K), as a mean over directions. That and the figures below may be far off, and count as no values. In our tests, crystals that were too anharmonic mostly came out at 0.4 to 0.9 times their measured conductivities, but CuI at 4 times. The force constants were fitted to the forces in 70 randomly displaced supercells, with Born charges found by perturbation theory with r²SCAN.", "By direction, the solution came to 1.06 W/(m K) along a, 1.51 along b and 1.48 along c, and its principal values are 1.03, 1.51 and 1.54. The lowest lies 12° from a. The lowest isn't settled, since much of it is tunnelling between modes, which this method overestimates across weakly bound layers or chains. The middle principal value, 1.51, may be too high, since 66% of it is tunnelling between modes, which this method overestimates across weakly bound chains or molecules.", "The heat capacity is 1.53 MJ/(m³ K). In displacements as large as classical thermal motion's, the cubic forces are 12% of the harmonic ones. The strongest bonds set that figure, which says little of a loosely held atom. Over all the modes, most of which carry little heat, the phonons' widths are on average 8.9% of their frequencies, and would be 2.4% without four-phonon scattering. Four-phonon collisions make 23% of the scattering of those that carry the heat.", "Half of the heat is carried by phonons below 37 cm⁻¹, and nine tenths below 81, in a spectrum that reaches 3345 and whose widest gap runs from 1518 to 3010. Half is carried by free paths of over 7.9 nm, in modes that hold 0.83% of the heat capacity. Half is carried by phonons that are faster than 2.1 km/s, and half by those that live longer than 3.6 ps. These medians follow whichever modes still carry the heat, so more scattering can raise them.", "By frequency, in steps of 20 cm⁻¹ from zero, the shares of the heat are 7, 49, 24, 9, 4, 1, 1 and 1%, with 4% above 160. By branch, counted from the lowest at each wavevector, the first 6 carry 27, 30, 23, 3, 4 and 2%, and the other 126 together 11%.", "These are the 8 modes with the largest shares of the heat on this mesh of 105 wavevectors, each with its number of equivalent wavevectors, its frequency, speed and lifetime, and their joint share: branch 3 at q = (0, 1/7, 0), ×2, 37 cm⁻¹, 3.5 km/s, 8.0 ps, 7.6%; branch 3 at q = (1/5, 0, 0), ×2, 35 cm⁻¹, 3.8 km/s, 5.6 ps, 5.2%; branch 2 at q = (1/5, 1/7, 0), ×4, 34 cm⁻¹, 2.4 km/s, 5.7 ps, 4.3%; branch 1 at q = (1/5, 1/7, 0), ×4, 26 cm⁻¹, 2.5 km/s, 5.1 ps, 4.2%; branch 2 at q = (2/15, 1/7, −1/3), ×4, 39 cm⁻¹, 2.6 km/s, 4.1 ps, 4.1%; branch 1 at q = (2/15, 0, −1/3), ×2, 27 cm⁻¹, 2.5 km/s, 6.0 ps, 3.5%; branch 1 at q = (2/15, 1/7, −1/3), ×4, 29 cm⁻¹, 2.1 km/s, 5.1 ps, 3.2%; branch 2 at q = (1/5, 0, 0), ×2, 18 cm⁻¹, 2.0 km/s, 13 ps, 3.1%. The modes nearest Γ also stand for the longer waves that the mesh misses, so their shares, and those of the lowest frequencies, depend on the mesh. The four-phonon rates are sampled at random, so the lifetime and share of a mode that is scattered mostly that way can be far off.", "It would be 17% higher without four-phonon scattering, the same with one isotope of each element, and the same by relaxation times. Tunnelling between modes gives 66% of it, or 0.89 W/(m K), which is left out of the shares of the heat above. Our own correction for the longest sound waves, which phono3py's mesh samples poorly, gives 8% of the conductivity. In grains of 100 nm, whose walls scatter every phonon, it is 1.31 W/(m K), or 96% as much. That includes 0.89 W/(m K) of tunnelling, which was calculated again with the walls' scattering added to the modes' widths. Of the heat in those grains, tunnelling aside, half is carried below 39 cm⁻¹ and nine tenths below 84, and the lowest three branches carry 77%. Tunnelling isn't calculated again for the mean values without four-phonon scattering and with one isotope of each element, but is held at 0.89 W/(m K).", "By the fitted force constants, the lowest optical mode at Γ is 62 cm⁻¹, moving the atoms mostly along b, with 61% of its kinetic energy on S and 31% on C (20% on C3); and the lowest mode of the waves that double the cell, at q = (1/2, 0, 0), is 32 cm⁻¹, moving the atoms mostly along c, with 39% of its kinetic energy on S, 39% on C (14% on C1 and 13% on C2) and 16% on N. Under 40 cm⁻¹ the fit can be off by tens of cm⁻¹, and can hide a weak instability. A mode can be low because its atoms are heavy, so these shares needn't show which atom is held most loosely.", "At 300 K its phonons are strongly damped. Heat then also shifts their frequencies, which is left out, and can change the value by a third or more. The widths and the four-phonon share may be too high, and the conductivity too low, since the crystal has stiff bonds, with phonons up to 3345 cm⁻¹, and where such bonds swing, as in a molecular ion, this method can overstate four-phonon scattering. Hydrogen's zero-point motion is large, and its effect on the force constants is left out. In our test, r²SCAN gave LiH 1.5 times its measured conductivity, and NaH 3 times a pressed pellet's.", "In its harmonic spectrum, by frozen waves, a mode at Γ or on the zone's boundary is too soft, beside the calculation's noise, to be sure of its frequency or that it's real.", "The remaining notes are on the crystal's structure and ground state.", "Its volume ends 6% smaller than in the measured structure from which it began. The calculation leaves out thermal and zero-point expansion.", "Another structure of this formula, in space group C2/c, made of separate C₆H₁₀N₂ and SH groups, lies 16 meV per atom below the crystal."]}, "run_times": {"this_property": ["Drawing of randomly displaced supercells: 9 s on 4 vCPUs (AMD EPYC).", "r²SCAN+rVV10 single point, 74 runs: from 6 s (132 atoms, 4 k-points) to 41 s (220 atoms, 2 k-points) on 16 vCPUs, summing to 14 min.", "r²SCAN DFPT permittivity and Born charges with their ground state (44 atoms, 32 k-points, further k-points of its own for the field's response): 24 s on 16 vCPUs (AMD EPYC).", "phono3py and FourPhonon, phonon Boltzmann transport with three-phonon scattering and randomly sampled four-phonon processes, after a fit of force constants to given forces (44 atoms, 105 three-phonon q-points): 23 min on 16 vCPUs (AMD EPYC).", "Together these used 9.9 vCPU-hours."]}}